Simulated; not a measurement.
{"formula": "Bi2ZrF11", "space_group": "Ibam", "property": "electric field gradients and quadrupole couplings", "method": {"name": "r²SCAN", "program": "dft", "known_error": "In our tests on 74 crystals, 83 quadrupole couplings of various elements lay typically 10% from the measured ones, and within 25% four times in five, though small ones can be far off."}, "notes": ["The gradients are for atoms at rest. Vzz is the tensor's principal value of largest size. A coupling is the size of eQVzz/h, for the isotope's tabulated quadrupole moment Q (Stone, IAEA, INDC(NDS)-0833, 2021, and for Bi arXiv:2503.19488). A site's number counts its element's sites in the structure's order. The gradients are calculated with harder PAW data than usual, which can change the gradients at elements other than Bi by about a tenth.", "Spin–orbit coupling is left out, which can move the gradients at and beside Bi. In our tests it moved some heavy elements' by next to nothing, and Bi's in Bi₂Se₃ by over half."], "caution": "Some of these results are doubtful; see the notes after them.", "values": {"sites": {"Bi": {"Vzz_1e21_V_per_m2": -23.4, "asymmetry": 0.96, "Vzz_axis": "towards a neighbouring F", "isotope": "209Bi", "quadrupole_coupling_size_MHz": 239, "highest_NQR_line_MHz": 36.7}, "Zr": {"Vzz_1e21_V_per_m2": 6.24, "asymmetry": 0.86, "isotope": "91Zr", "quadrupole_coupling_size_MHz": 26.5, "highest_NQR_line_MHz": 7.19}, "F1": {"Vzz_1e21_V_per_m2": 17.8, "asymmetry": 0.31}, "F2": {"Vzz_1e21_V_per_m2": 16.7, "asymmetry": 0.07}, "F3": {"Vzz_1e21_V_per_m2": 13.0, "asymmetry": 0.24}, "F4": {"Vzz_1e21_V_per_m2": 11.5, "asymmetry": 0.23}}}, "structure": {"cell": {"a": 8.164, "b": 10.231, "c": 10.512}, "sites": [["Bi", "8j", 0.1447, 0.316, 0], ["Zr", "4a", 0, 0, 0.25], ["F", "4d", 0.5, 0, 0], ["F", "8j", 0.1299, 0.7153, 0], ["F", "16k", 0.0948, 0.1699, 0.1509], ["F", "16k", 0.1944, 0.0642, 0.363]], "relaxed_in": "r²SCAN", "starting_structure": "a calculated one from the Alexandria database"}, "ground_state": {"method": "r²SCAN", "program": "dft", "energy_above_hull_meV_per_atom": 83, "magnetic_order": "none"}, "notes_on_the_results": {"notes": ["By Löwdin's projections, Bi's p orbital along the axis of Vzz holds 0.43 electrons, and the two across it 0.40 each on average. These counts move charge from anions to cations, so they compare only between sites with like neighbours, and to about 0.03 electron. In our tests an imbalance of under 0.2 electron followed the gradient poorly.", "At Zr, F1, F2, F3 and F4, a coarser mesh of k-points may change the gradient by up to a quarter, or by 0.04 × 10²¹ V/m² where it is small.", "Where the asymmetry is near 1, Vzz's sign and axis say little.", "The remaining notes are on the crystal's structure and ground state.", "The ground state's Fermi level lies about 0.6 eV below a gap of about 4.4 eV, with 2 holes between them for every 28 atoms.", "By the formula's charges, its Bi has a partly filled s shell, so in the real crystal those ions may split into two valences and open a gap. In our tests BaBiO₃, SrBiO₃ and BiO₂ were metals with one Bi site, but had gaps in lower forms with two."]}, "run_times": {"this_property": ["r²SCAN single point with electric field gradients, 2 runs (28 atoms, 800 eV cutoff): 27 s (5×5×5 k-mesh) and 32 s (256 k-points) on 16 vCPUs (AMD EPYC).", "r²SCAN single point (28 atoms, 6×6×6 k-mesh): 28 s on 16 vCPUs (AMD EPYC).", "Together these used 23 vCPU-minutes."]}}